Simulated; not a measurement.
{"formula": "SrCrF5", "space_group": "P2_1/c", "property": "magnetic ordering temperature, exchange couplings and magnons", "method": {"name": "r²SCAN+U (U = 1 eV on Cr) fit to collinear orders' energies, with a classical Monte Carlo", "program": "The DFT code and UppASD 6.0.2", "known_error": "On oxides and fluorides with a U it was mostly too low, and came within a quarter of the measured ordering temperature for 7 of 9 in our first test but only 1 of 11 in a second, where it gave 0.1 to 2 times the measured one, and it was far too high for a ferromagnetic iodide."}, "notes": ["These values belong to the calculated collinear order, which may well not be the real one, and another order would have others.", "The couplings are from the energies of collinear orders, with the relaxed crystal held. 20 runs were made, in cells of up to 56 atoms. The k-meshes have 12 to 24 points.", "The model leaves out anisotropy, which can hold a collinear order against a small gain.", "The Curie–Weiss temperature is much rougher than an ordering temperature, and can have the wrong sign where couplings compete.", "A coupling's neighbours are the number of such pairs that an atom of its first site has, on average.", "With the same couplings, quantum spins S would have mean-field and Curie–Weiss temperatures (S + 1)/S times as large as these classical ones.", "With a U the couplings and magnons may still be too strong. Classical spins order too low, which can hide that in the temperature.", "The remaining notes are on the crystal's structure and ground state.", "In our tests on five chlorides and bromides, the gap in r²SCAN with a U was up to 1.5 eV too narrow. We have tested no fluoride, whose gap may be several eV too narrow.", "r²SCAN+U can choose the wrong magnetic order, or give one to a crystal that really has none."], "caution": "The crystal's structure or ground state is in some doubt; see the notes after the results.", "structure": {"cell": {"a": 5.626, "b": 10.537, "c": 7.706, "beta": 109.51}, "sites": [["Sr", "4e", 0.0322, 0.0206, 0.2569], ["Cr", "4e", 0.3887, 0.2464, 0.5978], ["F", "4e", 0.1074, 0.1301, 0.5544], ["F", "4e", 0.155, 0.1159, 0.0079], ["F", "4e", 0.3394, 0.6443, 0.3624], ["F", "4e", 0.3619, 0.2096, 0.3406], ["F", "4e", 0.4003, 0.6071, 0.8177]], "relaxed_in": "r²SCAN+U (U = 1 eV on Cr)", "starting_structure": "a guess, made by putting other elements into a known structure and scaling its cell"}, "values": {"neel_temperature_K": null, "mean_field_temperature_K": 4.1, "curie_weiss_temperature_K": -3.3, "model_keeps_the_order": false, "magnon_bandwidth_meV": null, "mean_spins_with_what_they_induce_μB": {"Cr": 3.0}, "chief_couplings": [{"pair": "Cr–Cr", "distance_Å": 3.85, "neighbours": 2, "spins": "opposed", "J_meV": -0.48}, {"pair": "Cr–Cr", "distance_Å": 5.63, "neighbours": 2, "spins": "parallel", "J_meV": 0.01}, {"pair": "Cr–Cr", "distance_Å": 5.66, "neighbours": 3, "spins": "opposed", "J_meV": 0.01}, {"pair": "Cr–Cr", "distance_Å": 5.73, "neighbours": 2, "spins": "parallel", "J_meV": 0.0}, {"pair": "Cr–Cr", "distance_Å": 5.8, "neighbours": 1, "spins": "opposed", "J_meV": -0.02}, {"pair": "Cr–Cr", "distance_Å": 6.63, "neighbours": 1, "spins": "opposed", "J_meV": 0.01}, {"pair": "Cr–Cr", "distance_Å": 6.75, "neighbours": 1, "spins": "opposed", "J_meV": 0.0}, {"pair": "Cr–Cr", "distance_Å": 7.7, "neighbours": 2, "spins": "parallel", "J_meV": 0.03}, {"pair": "Cr–Cr", "distance_Å": 7.7, "neighbours": 2, "spins": "parallel", "J_meV": 0.0}, {"pair": "Cr–Cr", "distance_Å": 7.74, "neighbours": 2, "spins": "parallel", "J_meV": 0.0}]}, "measured": ["Measured on SrCrF5 (phase not stated): Curie-Weiss temperature -18 K (magnetic susceptibility)."], "ground_state": {"method": "r²SCAN+U", "program": "dft", "energy_above_hull_meV_per_atom": 26, "magnetic_order": "antiferromagnetic", "kind_of_order_is_decided_in_this_method": false}, "notes_on_the_results": {"notes": ["They are fitted to E = −Σ J e·e over pairs of unit vectors, so a positive J favours parallel spins. There are 11 couplings, out to 7.7 Å, which take in those of longer bonds. The fit misses the energies by 0.00 meV per spin, where those energies span 1.0 meV per spin.", "All of one atom's couplings add up to: Cr +1.05 meV. In such a sum each counts as positive where it favours this order. In the model, parallel spins lie 0.95 meV per spin above this order, with the structure held.", "Cooling periodic samples in UppASD finds nothing that counts as another order, but minimising the model's energy in our own scripts finds a coplanar state, such as a spiral, under 0.01 meV per spin below this order. That gain is 0.1% of that state's energy. In that state the Cr–Cr pairs at 6.63 Å that are opposed in this order have a mean cosine of 0.00, and the Cr–Cr pairs at 7.70 Å that are parallel in this order have a mean cosine of +0.50.", "In a classical Monte Carlo (UppASD) a sample that wasn't shaped for the lower state orders at 0.38 K, against 4.1 K in mean field. Since that state isn't the collinear order that was calculated, only the mean-field figure, which is nearly the same for both, is given as a value. Its couplings of over a twentieth of the strongest join the spins only into chains. The Monte Carlo's figure then rests on what little holds the order together, and on the shape of the sample that was simulated, so it isn't given as a value. Whether and where the real crystal orders would also depend on quantum fluctuations and on the anisotropy, which is left out.", "The remaining notes are on the crystal's structure and ground state.", "The crystal lies 26 meV per atom above another structure of this formula, one built by analogy with a form of BaCrF₅, in space group P2_12_12_1.", "The magnetic order is undecided, since the lowest states are too close to rank with confidence.", "The gap depends on the order: in r²SCAN+U and on the same k-points, another state, with a net moment of 1.5 μB per formula unit, has a gap that is 0.43 eV narrower."]}, "run_times": {"this_property": ["r²SCAN+U single point, 20 runs (spin-polarised): from 13 s (28 atoms, 24 k-points) to 57 s (56 atoms, 16 k-points) on 16 vCPUs, summing to 9.7 min.", "UppASD, classical Heisenberg Monte Carlo temperature scan with the model's ground state and spin waves (4 spins and 36 couplings per cell, supercells of some thousands of spins): 87 s on 16 vCPUs (AMD EPYC).", "Together these used 3.0 vCPU-hours."]}}